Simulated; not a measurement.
{"material": "amorphous Sb₂₅Ge₇Se₆₈", "nominal_atomic_percent": {"Ge": 7.0, "Sb": 25.0, "Se": 68.0}, "how_its_cells_were_made": "A learned potential (a NEP) cooled 6 melts of about 100 atoms (starting temperature 1200 K) at 0.7 K/ps, under 0.3 GPa, and another, PET-MAD, annealed them. VASP, in r²SCAN+rVV10 without spin, then relaxed each glass's atoms and volume at 0 K. The melts were cooled under a load, which was chosen to bring six trial glasses near their measured densities. So fast a quench leaves more disorder than a real glass has, and the composition may really crystallise or unmix.", "cell": "Number 4 of 6. One cell's values scatter about the glass's.", "atoms_in_the_cell": {"Ge": 7, "Sb": 26, "Se": 70}, "structure": {"method": "A learned potential's quench, last relaxed in r²SCAN+rVV10 by our DFT code.", "cubic_cell_side_angstrom": 14.648, "positions_angstrom": {"Ge": [[11.29, 12.99, 13.31], [0.2, 7.56, 7.11], [0.71, 13.25, 10.55], [7.73, 13.1, 13.76], [12.41, 9.68, 0.76], [0.52, 0.95, 3.85], [5.92, 2.26, 1.23]], "Sb": [[6.24, 4.7, 11.77], [13.05, 1.28, 12.09], [4.32, 3.56, 8.65], [8.55, 8.58, 7.94], [6.45, 8.5, 4.04], [11.9, 0.79, 5.31], [2.78, 1.67, 11.82], [6.2, 11.57, 6.94], [5.49, 9.83, 0.34], [0.32, 5.4, 10.15], [12.81, 7.9, 12.17], [10.62, 5.44, 9.51], [10.01, 3.07, 1.69], [7.56, 14.33, 3.46], [13.36, 4.16, 1.84], [2.59, 2.25, 1.09], [4.09, 0.57, 6.06], [9.14, 10.9, 1.78], [9.02, 7.61, 12.51], [2.74, 10.22, 7.97], [13.83, 11.8, 4.01], [3.5, 7.33, 12.19], [8.3, 13.08, 10.49], [2.23, 7.81, 1.66], [10.11, 12.04, 5.64], [4.38, 13.48, 9.82]], "Se": [[11.02, 2.8, 9.82], [4.84, 7.28, 14.39], [11.85, 13.42, 3.52], [7.71, 8.71, 1.22], [1.22, 13.38, 3.45], [14.46, 10.69, 1.02], [9.19, 11.14, 8.11], [7.97, 11.31, 4.07], [11.81, 3.45, 14.48], [11.82, 13.63, 7.27], [6.49, 12.37, 0.95], [1.37, 5.54, 0.35], [14.22, 7.86, 9.36], [2.07, 6.04, 7.33], [14.63, 6.11, 4.13], [11.12, 10.62, 13.61], [7.01, 2.31, 3.36], [10.66, 8.43, 10.69], [2.58, 1.65, 9.2], [13.52, 1.52, 2.25], [13.44, 13.89, 13.71], [12.84, 5.31, 11.69], [6.15, 8.76, 6.86], [0.53, 2.73, 12.57], [14.21, 11.26, 11.16], [3.58, 4.78, 11.89], [8.01, 11.23, 12.3], [8.2, 4.65, 0.64], [4.5, 11.15, 12.91], [9.93, 8.4, 5.72], [8.57, 6.99, 4.46], [5.85, 14.36, 7.88], [9.96, 4.06, 6.49], [12.02, 7.43, 14.59], [2.44, 2.34, 3.72], [5.18, 2.91, 6.27], [8.79, 14.38, 5.76], [8.45, 5.22, 7.92], [6.87, 0.0, 12.2], [10.86, 13.44, 11.01], [9.3, 5.14, 11.77], [13.1, 6.68, 5.82], [6.31, 6.46, 9.79], [5.47, 11.13, 9.45], [9.72, 14.09, 0.04], [1.09, 7.05, 13.23], [4.46, 0.46, 0.7], [6.85, 8.32, 11.12], [2.03, 12.82, 8.53], [5.39, 6.22, 3.38], [13.48, 12.02, 6.76], [2.13, 13.85, 12.35], [3.12, 6.66, 3.86], [4.4, 4.07, 1.06], [4.05, 10.21, 2.31], [0.97, 4.02, 6.76], [10.07, 2.08, 7.77], [14.4, 1.13, 6.07], [1.44, 9.91, 11.45], [3.76, 11.43, 5.97], [5.15, 13.76, 4.19], [13.84, 3.83, 8.39], [11.2, 9.59, 2.81], [7.55, 2.66, 14.15], [11.25, 4.76, 3.24], [0.93, 9.6, 6.17], [6.28, 2.69, 10.14], [2.32, 10.61, 13.59], [13.96, 0.3, 9.82], [14.55, 8.17, 2.85]]}}, "density": {"method": "The volume that VASP's r²SCAN+rVV10 gave after the learned potential's quench.", "known_error": "It was about 4% under the measured density in 32 chalcogenide glasses and films.", "g_per_cm3": 4.86}, "thermal_conductivity": {"method": "Calculated by the harmonic theory of Allen and Feldman, in r²SCAN+rVV10 without spin, by our plane-wave PAW DFT code. That relaxed the cell's atoms again at its volume, to 0.003 eV/Å, and found its force constants by perturbation theory, at 300 eV and Γ. They were interpolated to 4×4×4 wavevectors. The long-ranged forces of the Born charges are left out in this cell, where the filled and empty levels at that k-point, which may be a defect's, lie within 0.5 eV, and the levels there are smeared by 0.05 eV. A mode's diffusivity sums its couplings to the others by the heat flux, and we gave that sum's delta function a Gaussian's standard deviation of 0.34 meV, which is four spacings of the lower half of the modes. The modes have Bose–Einstein statistics, and the structure is frozen at every temperature. Anharmonicity, the long free paths of sound waves, any electrons' heat and a film's interfaces are left out.", "known_error": "It usually reads low, and it failed its check on changes. For about 35 chalcogenide glasses and films at room temperature, it gave a median of about 0.75 of the measured value, and 0.6 to 1.15 for eight in ten. Most bulk selenides read about 0.7, as did Ge₂Sb₂Te₅, the best-measured film, while one laboratory's films and two Te-rich glasses mostly read high. It followed the changes among bulk Ge–Ga–Se glasses, but among like tellurides it did worse than assuming none. Other temperatures are unchecked, and many such glasses soften or crystallise below 600 K.", "at_300_k_w_per_m_k": 0.14, "along_x_y_and_z_at_300_k_w_per_m_k": [0.161, 0.126, 0.132], "by_temperature_w_per_m_k": {"100 K": 0.128, "150 K": 0.135, "200 K": 0.138, "250 K": 0.139, "300 K": 0.14, "400 K": 0.141, "500 K": 0.141, "600 K": 0.141}}, "run_times": ["r²SCAN+rVV10 relaxation, perturbation theory and Allen–Feldman sums in our DFT code (103 atoms): 1,108 s on 16 vCPUs (AMD EPYC)."]}